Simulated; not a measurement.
{"formula": "PuPdPt2", "space_group": "P4/mmm", "property": "plasma frequency and Fermi velocity", "method": {"name": "r²SCAN", "program": "The DFT code and BoltzTraP2 26.3.1", "known_error": "In our tests on 28 metals, its plasma frequencies missed the measured ones by 13% in the median and were mostly too high, most of all in the magnets Fe and FeSn, at 1.7 and 2.6 times the measured."}, "notes": ["BoltzTraP2 interpolated the bands from 12408 irreducible k-points. The sums over the Fermi surface are at 300 K, without spin–orbit coupling, averaged over magnetic domains. The plasma frequency is Drude's, unscreened. All electrons are taken to have one mean free path λ, which isn't calculated. Correlations that make electrons heavier are left out.", "In reality an actinide's 5f bands are much changed by spin–orbit coupling and by correlation, which are left out, so these figures are only a rough guide wherever those bands reach the Fermi level.", "These are the figures of the magnetic order that is given, and can change much with that order.", "The remaining notes are on the crystal's structure and ground state.", "A partly filled 5f shell has several states in r²SCAN, and a calculation can end in one that is up to 0.1 eV per atom above the lowest, with another gap and another ranking of the magnetic orders. In our tests, r²SCAN's volumes for metals with moments on plutonium ran from 6% too small to 10% too large.", "The ground state's moments on plutonium are the spins alone, without the orbital moments that spin–orbit coupling brings. The real moments on plutonium, and their order, may be quite different, and in many such metals they vanish.", "DFT can miss strong correlation in the 5f bands of plutonium, so the real states at the Fermi level may be quite different.", "r²SCAN can give a metal moments that are too large, or that the real one lacks, and can choose the wrong order."], "caution": "The crystal's structure or ground state is in some doubt; see the notes after the results.", "structure": {"cell": {"a": 4.128, "c": 4.143}, "sites": [["Pu", "1a", 0, 0, 0], ["Pd", "1c", 0.5, 0.5, 0], ["Pt", "2e", 0, 0.5, 0.5]], "relaxed_in": "r²SCAN", "starting_structure": "a calculated one from the Alexandria database"}, "values": {"plasma_frequency_eV": 1.91, "rms_fermi_velocity_1e5_m_per_s": 2.19, "resistivity_times_mean_free_path_1e-16_ohm_m2": 40.5, "lowest_plasma_frequency_eV": 1.82, "highest_plasma_frequency_eV": 1.96, "resistivity_times_mean_free_path_along_best_axis_1e-16_ohm_m2": 40.5, "resistivity_times_mean_free_path_along_worst_axis_1e-16_ohm_m2": 40.5}, "ground_state": {"method": "r²SCAN", "program": "dft", "energy_above_hull_meV_per_atom": 0, "magnetic_order": "antiferromagnetic"}, "notes_on_the_results": {"notes": ["The plasma frequency is 1.96 eV in the ab plane and 1.82 along c, with a root mean square of 1.91. On their own k-mesh, these sums have 0.52 states per eV and atom at the Fermi level.", "The remaining notes are on the crystal's structure and ground state.", "In its magnetic order, a distortion strains the crystal by up to 0.2%, which is averaged out in the structure that is given."]}, "run_times": {"this_property": ["r²SCAN single point with band energies, 46 runs (8 atoms, 600 k-points, spin-polarised): from 45 s (bands at 308 k-points) to 2.1 min (bands at 517 k-points) on 16 vCPUs, summing to 63 min.", "BoltzTraP2, band interpolation and Boltzmann transport, 4 runs (8 atoms, 14 bands): from 12 s (107 irreducible k-points) to 36 s (1,590 irreducible k-points) on 4 vCPUs (AMD EPYC), summing to 1.7 min.", "BoltzTraP2, band interpolation and Boltzmann transport, 2 runs (8 atoms, 14 bands): 97 s (4,496 irreducible k-points) and 9.4 min (12,408 irreducible k-points) on 32 vCPUs.", "Together these used 23 vCPU-hours."]}}